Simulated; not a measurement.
{"formula": "HfO2", "space_group": "P2_1/c", "property": "a dopant's or impurity's charge states, levels and formation energy", "of": {"defect": "Sn on Hf's site"}, "series": ["Guests on Hf's site in HfO2 (P2_1/c)", "Sn on Hf's site in different crystals"], "results": {"r²SCAN": {"method": {"name": "r²SCAN supercell at one k-point, searched from several starting structures in PBEsol, corrected for its size, and set against HSE06's band edges, with the energies of the states that are stable or nearly so from a larger supercell of 144 atoms", "program": "VASP 6.6.1 for the supercells and the alignment of the band edges, and our DFT code for the host's permittivities, gap in HSE06 and competing phases, with our own scripts for the search, the relaxations and the size correction", "known_error": "As it's run here, against 16 measured levels of s and p elements on a site (12 in Si or Ge), this method was 0.09 eV off on average, or 7% of the gap (34% at worst), where guessing mid-gap is 31% off. That passed our mark. It gave no value for 2 more. The tests of the method as it's run here weren't blind: the calculation, and our rules for which values count, were refined after results on those cases had been seen, though nothing was fitted to them. Formation energies were checked only for 8 interstitial 3d metals in Si, and were 0.43 eV (16%) from measured ones on average, and mostly too low.", "formation_energies": "They are VASP's, all lowered by 0.28 eV, which is our DFT code's difference from it on single points at a charge of 0, each with its own elements. That is because VASP's PAW files here are lighter. At a charge of −2 the shifted energy still lies about 0.21 eV below our DFT code's."}, "values": {"host_band_gap_in_HSE06_eV": 5.68, "stable_charges": [0, -2], "further_charges_may_be_stable": true, "transition_levels": [{"charges": "0/-2", "above_valence_band_eV": 4.41, "below_conduction_band_eV": 1.28}], "formation_energy_with_fermi_level_at_valence_band_top_eV": {"0": 0.54, "-1": 5.14, "-2": 9.35}, "formation_energy_with_fermi_level_in_mid_gap_eV": 0.54, "growth_for_these_energies": {"favours_the_defect": "most", "chemical_potentials_from_elements_at_0_K_eV": {"Sn": 0.0, "Hf": -5.8}, "in_equilibrium_with": ["solid SnO₂ from the Materials Project"]}}, "bader_charges": {"method": "Bader's partition of r²SCAN's density in our DFT code, on VASP's structures and spins, in units of e. They are usually much smaller than formal charges.", "by_the_cell's_charge": {"+2": {"guest": 2.6, "atom_that_it_replaces": 2.73, "nearest_neighbours": [{"element": "O", "count": 7, "mean_charge": -1.18, "in_the_perfect_crystal": -1.37}]}, "0": {"guest": 2.59, "atom_that_it_replaces": 2.73, "nearest_neighbours": [{"element": "O", "count": 7, "mean_charge": -1.35, "in_the_perfect_crystal": -1.37}]}, "−2": {"guest": 1.54, "atom_that_it_replaces": 2.73, "nearest_neighbours": [{"element": "O", "count": 7, "mean_charge": -1.36, "in_the_perfect_crystal": -1.37}]}}}, "second_code": {"method": "Our DFT code repeated the stable states in r²SCAN as single points on VASP's structures and spins, with its own PAW files and its own energies of the elements. It then searched each for a lower electronic state, with the spin free and the atoms held. The structures, the band edges, any change in a larger supercell and any hydrogen-like estimate are taken from the first calculation, so those aren't checked. For a localised carrier only the closed shell at its structure was repeated, since its energy is taken from that.", "levels_above_valence_band": {"(0/−2)": {"VASP_eV": 4.41, "dft_eV": 4.51, "difference_as_percent_of_the_gap": 1.9}}, "formation_energy_from_the_elements_in_mid_gap": {"VASP_eV": 6.62, "dft_eV": 6.34, "difference_as_percent": -4.2}, "search_by_charge": {"+2": "It found no state more than 0.05 eV lower.", "0": "It found no state more than 0.05 eV lower.", "−2": "It found no state more than 0.05 eV lower."}}, "g0w0": {"method": "Our DFT code ran G₀W₀ from r²SCAN, without spin–orbit coupling, on the host's own cell, with a k-mesh of 3×3×3, and on the defect's closed shells, with the supercell's 72 sites and one k-point. A closed shell's quasiparticle gives the level with the atoms held, and our own code corrects that for the cell's size, taking its charge as a point. VASP's energy of the relaxation that follows is added where an electron leaves, and subtracted where one arrives. A level that takes several electrons at once is the mean of its steps. These levels weren't converged in the cell's size or checked against measurements, and a d or f level can depend strongly on the functional from which G₀W₀ starts.", "host's_gap_eV": 6.11, "levels": {"(0/−2)": {"r²SCAN's_level_as_percent_of_HSE06's_gap": 77, "G₀W₀'s_level_above_its_valence_band_eV": 4.58, "as_percent_of_its_gap": 75, "steps": [{"from_charge": 0, "to_charge": -1, "G₀W₀'s_level_with_the_atoms_held_eV": 5.79, "r²SCAN's_relaxation_energy_eV": 0.87, "change_in_a_larger_supercell_eV": -0.03}, {"from_charge": -2, "to_charge": -1, "G₀W₀'s_level_with_the_atoms_held_eV": 3.35, "r²SCAN's_relaxation_energy_eV": 0.98, "change_in_a_larger_supercell_eV": -0.07}]}}}}, "HSE06": {"method": {"name": "HSE06 supercell at one k-point, with the atoms relaxed from where r²SCAN left them after a search in PBEsol, and corrected for its size, with r²SCAN's changes of energy in a larger supercell of 144 atoms", "program": "Our DFT code, after the semilocal runs in VASP 6.6.1, with our own scripts for the search, the relaxations and the size correction", "known_error": "As it's run here, against 18 measured levels of s and p elements on a site (13 in Si or Ge), this method was 0.08 eV off on average, or 9% of the gap (36% at worst), and mostly too high, where guessing mid-gap is 32% off. That passed our mark. The tests of the method as it's run here weren't blind: the calculation, and our rules for which values count, were refined after results on those cases had been seen, though nothing was fitted to them."}, "values": {"host_band_gap_eV": 5.72, "stable_charges": [0, -2], "further_charges_may_be_stable": true, "transition_levels": [{"charges": "0/-2", "above_valence_band_eV": 4.54, "below_conduction_band_eV": 1.18}]}}, "DD-RSH-CAM": {"method": {"name": "DD-RSH-CAM supercell at one k-point, with the atoms relaxed from where r²SCAN left them after a search in PBEsol, and corrected for its size, with r²SCAN's changes of energy in a larger supercell of 144 atoms", "program": "Our DFT code, after the semilocal runs in VASP 6.6.1, with our own scripts for the search, the relaxations and the size correction", "known_error": "As it's run here, against 16 measured levels of s and p elements on a site (13 in Si or Ge), this method was 0.10 eV off on average, or 10% of the gap (42% at worst), and mostly too high, where guessing mid-gap is 31% off. That passed our mark. It gave no value for 2 more. The tests of the method as it's run here weren't blind: the calculation, and our rules for which values count, were refined after results on those cases had been seen, though nothing was fitted to them."}, "values": {"host_band_gap_eV": 6.84, "stable_charges": [0, -2], "further_charges_may_be_stable": true, "transition_levels": [{"charges": "0/-2", "above_valence_band_eV": 5.3, "below_conduction_band_eV": 1.54}]}}}, "formation_energy_from_the_elements_in_mid_gap": {"about": "The guest comes from its element at 0 K, and any atom that it replaces returns to its own, so no compound limits their chemical potentials. The Fermi level is in the middle of HSE06's gap, and each method has its own lowest charge there. The elements have r²SCAN's structures and magnetic orders in each method, but for weak moments and moves worth under 0.05 eV, and any change that r²SCAN found in a larger supercell is added in each. Unless it's noted otherwise, the r²SCAN and rev-vdW-DF2 values are VASP's, shifted by our DFT code's difference from it on single points in r²SCAN. The HSE06 value comes from the same code and supercells as its levels, with no dispersion forces. The rev-vdW-DF2 value comes from single points in VASP on r²SCAN's structures and spins, at each charge within 0.5 eV of the lowest in r²SCAN. HSE06's and rev-vdW-DF2's formation energies haven't been checked against measurements. HSE06's value rests on elemental Hf, and a hybrid is poorly suited to a metal with partly filled d bands. The shift of VASP's values is 0.28 eV downwards.", "r²SCAN": {"program": "VASP, shifted towards our DFT code", "charge": 0, "energy_eV": 6.34}, "HSE06": {"program": "our DFT code", "charge": 0, "energy_eV": 6.43, "by_charge_with_fermi_level_at_valence_band_top_eV": {"0": 6.43, "−2": 15.51}}, "rev-vdW-DF2": {"program": "VASP, shifted towards our DFT code", "charge": 0, "energy_eV": 6.1}, "agreement": {"on_the_sign": "they agree", "spread_eV": 0.33, "spread_as_percent_of_the_mean_size": 5}}, "explaining_quantities": {"about": "These are for the first supercell, and the charges that came out stable, except those whose energy is only an estimate. Each functional relaxes from the last one's structure, and stops once it's predicted to gain under 8 meV more (16 in r²SCAN, after its first step), so distances may be a few hundredths of an Å off its own minimum, or still the last one's. One k-point can split bonds that should be equal, by as much as 6% for a soft centre in a narrow gap, and so a splitting of that size doesn't show a real distortion. A guest's move off its site may be false too. Orbitals are Kohn–Sham ones at the supercell's one k-point, which misses the band edges, and count from that functional's own valence-band top with no correction for the cell's charge, so they aren't transition levels. The nearest atoms needn't all be bonded.", "host_band_edges_on_r²SCAN's_structure_with_the_mean_potentials_aligned": {"r²SCAN": {"valence_band_top_eV": 0.0, "conduction_band_bottom_eV": 4.55}, "HSE06": {"valence_band_top_eV": -0.7, "conduction_band_bottom_eV": 4.98}}, "host_static_permittivity_in_r²SCAN_principal_values": [14.6, 18.2, 20.1], "r²SCAN": {"moments_and_shares": "within VASP's atomic spheres", "nearest_atoms_of_the_replaced_atom_Å": {"O": [2.04, 2.05, 2.13, 2.14, 2.16, 2.24, 2.25]}, "by_charge": {"+2": {"is_settled": false, "nearest_atoms_Å": {"O": [2.03, 2.04, 2.1, 2.11, 2.13, 2.18, 2.38]}, "guest_off_its_site_Å": 0.22, "largest_move_of_a_host_atom_Å": 0.95, "the_cell's_moment_μB": 0, "highest_filled_orbital": {"eV": -0.07, "percent_on_the_guest": 0}, "lowest_empty_orbital": {"eV": 3.34, "percent_on_the_guest": 0}}, "+1": {"is_settled": false, "nearest_atoms_Å": {"O": [2.04, 2.08, 2.12, 2.13, 2.14, 2.15, 2.35]}, "guest_off_its_site_Å": 0.12, "largest_move_of_a_host_atom_Å": 0.11, "percent_of_the_trapped_carrier_on_the_guest": 0}, "0": {"no_atom_moved_in_this_functional": true, "nearest_atoms_Å": {"O": [2.05, 2.06, 2.12, 2.14, 2.16, 2.22, 2.35]}, "guest_off_its_site_Å": 0.05, "largest_move_of_a_host_atom_Å": 0.05, "the_cell's_moment_μB": 0, "highest_filled_orbital": {"eV": -0.06, "percent_on_the_guest": 0}, "lowest_empty_orbital": {"eV": 4.3, "percent_on_the_guest": 33}}, "-2": {"no_atom_moved_in_this_functional": true, "nearest_atoms_Å": {"O": [2.16, 2.17, 2.3, 2.41, 2.49, 2.52, 2.56]}, "guest_off_its_site_Å": 0.11, "largest_move_of_a_host_atom_Å": 0.28, "the_cell's_moment_μB": 0, "highest_filled_orbital": {"eV": 2.88, "percent_on_the_guest": 44}, "lowest_empty_orbital": {"eV": 4.86, "percent_on_the_guest": 0}}}}, "HSE06": {"moments_and_shares": "Hirshfeld's and Voronoi's, in our DFT code", "nearest_atoms_of_the_replaced_atom_Å": {"O": [2.04, 2.05, 2.13, 2.14, 2.16, 2.24, 2.25]}, "by_charge": {"+2": {"is_settled": false, "nearest_atoms_Å": {"O": [2.02, 2.02, 2.08, 2.09, 2.11, 2.16, 2.37]}, "guest_off_its_site_Å": 0.22, "largest_move_of_a_host_atom_Å": 0.96, "the_cell's_moment_μB": 0, "highest_filled_orbital": {"eV": -0.06, "percent_on_the_guest": 0}, "lowest_empty_orbital": {"eV": 5.25, "percent_on_the_guest": 3}}, "0": {"nearest_atoms_Å": {"O": [2.03, 2.04, 2.1, 2.11, 2.13, 2.2, 2.34]}, "guest_off_its_site_Å": 0.05, "largest_move_of_a_host_atom_Å": 0.05, "the_cell's_moment_μB": 0, "highest_filled_orbital": {"eV": -0.06, "percent_on_the_guest": 0}, "lowest_empty_orbital": {"eV": 5.56, "percent_on_the_guest": 21}}, "-2": {"nearest_atoms_Å": {"O": [2.13, 2.16, 2.28, 2.43, 2.51, 2.54, 2.57]}, "guest_off_its_site_Å": 0.13, "largest_move_of_a_host_atom_Å": 0.29, "the_cell's_moment_μB": 0, "highest_filled_orbital": {"eV": 3.22, "percent_on_the_guest": 39}, "lowest_empty_orbital": {"eV": 6.02, "percent_on_the_guest": 0}}}}, "DD-RSH-CAM": {"moments_and_shares": "Hirshfeld's and Voronoi's, in our DFT code", "nearest_atoms_of_the_replaced_atom_Å": {"O": [2.05, 2.05, 2.13, 2.14, 2.15, 2.24, 2.25]}, "by_charge": {"+2": {"is_settled": false, "nearest_atoms_Å": {"O": [2.01, 2.02, 2.08, 2.08, 2.1, 2.16, 2.37]}, "guest_off_its_site_Å": 0.23, "largest_move_of_a_host_atom_Å": 0.97, "the_cell's_moment_μB": 0, "highest_filled_orbital": {"eV": -0.07, "percent_on_the_guest": 0}, "lowest_empty_orbital": {"eV": 6.51, "percent_on_the_guest": 9}}, "0": {"nearest_atoms_Å": {"O": [2.02, 2.03, 2.1, 2.1, 2.12, 2.21, 2.34]}, "guest_off_its_site_Å": 0.05, "largest_move_of_a_host_atom_Å": 0.06, "the_cell's_moment_μB": 0, "highest_filled_orbital": {"eV": -0.07, "percent_on_the_guest": 0}, "lowest_empty_orbital": {"eV": 6.71, "percent_on_the_guest": 20}}, "-2": {"nearest_atoms_Å": {"O": [2.1, 2.13, 2.24, 2.48, 2.56, 2.57, 2.61]}, "guest_off_its_site_Å": 0.16, "largest_move_of_a_host_atom_Å": 0.31, "the_cell's_moment_μB": 0, "highest_filled_orbital": {"eV": 3.56, "percent_on_the_guest": 41}, "lowest_empty_orbital": {"eV": 7.14, "percent_on_the_guest": 0}}}}}, "structure": {"host": {"relaxed_in": "r²SCAN", "relaxed_by": "our DFT code", "cell": {"a": 5.113, "b": 5.182, "c": 5.295, "beta": 99.47}, "sites": [["Hf", "4e", 0.2237, 0.0419, 0.2917], ["O", "4e", 0.052, 0.7423, 0.5215], ["O", "4e", 0.4299, 0.1661, 0.6561]], "starting_structure": "a measured one from the Crystallography Open Database"}, "defect_in_r²SCAN": {"supercell_vectors_Å": [[5.978, -5.182, -5.23], [5.978, 5.182, -5.23], [3.385, 0.0, 10.441]], "the_16_nearest_atoms_from_the_guest_by_charge_Å": {"+2, not settled": [["O", -0.58, -1.34, -1.4], ["O", 1.81, -0.88, 0.32], ["O", -0.97, -1.38, 1.25], ["O", 1.19, 1.72, 0.25], ["O", -1.4, 1.22, 1.04], ["O", -0.83, 1.22, -1.6], ["O", 1.16, 1.21, 1.68], ["Hf", -2.15, -2.46, -0.4], ["Hf", -2.59, -0.29, 2.26], ["Hf", 2.69, -0.28, 2.19], ["O", -3.31, -0.98, 0.4], ["Hf", -1.68, -0.27, -3.05], ["Hf", -2.08, 2.79, -0.4], ["Hf", -0.38, 2.43, 2.63], ["O", 1.36, -1.63, 2.93], ["O", 2.25, -1.75, -2.3]], "+1, not settled": [["O", 1.78, -0.97, 0.2], ["O", -0.63, -1.36, -1.45], ["O", 0.81, 0.79, 1.79], ["O", -1.53, 1.19, 0.89], ["O", 1.26, 1.53, -0.8], ["O", -1.05, -1.48, 1.15], ["O", -1.08, 1.17, -1.72], ["Hf", 2.52, -0.32, 2.12], ["Hf", -2.21, -2.51, -0.49], ["Hf", -2.64, -0.34, 2.12], ["Hf", -0.4, 2.27, 2.55], ["Hf", -2.19, 2.69, -0.5], ["O", -3.37, -1.0, 0.24], ["Hf", -1.76, -0.32, -3.1], ["Hf", 0.43, 2.3, -2.73], ["O", 1.33, -1.83, 2.82]], "0": [["O", 1.74, -1.05, 0.26], ["O", 1.13, 1.55, -0.76], ["O", -0.68, -1.41, -1.43], ["O", 0.74, 0.69, 1.89], ["O", -1.59, 1.13, 0.93], ["O", -1.1, -1.53, 1.17], ["O", -1.18, 1.09, -1.71], ["Hf", 2.46, -0.4, 2.16], ["Hf", -0.45, 2.19, 2.58], ["Hf", -2.25, -2.56, -0.46], ["Hf", 0.4, 2.18, -2.65], ["Hf", -2.68, -0.41, 2.15], ["Hf", -2.24, 2.62, -0.47], ["O", -3.42, -1.06, 0.26], ["Hf", -1.81, -0.39, -3.08], ["O", 1.27, -1.91, 2.86]], "-2": [["O", 1.86, -1.04, 0.34], ["O", 1.11, 1.7, -0.77], ["O", 0.71, 0.74, 2.05], ["O", -0.87, -1.58, -1.6], ["O", -1.34, -1.66, 1.29], ["O", -1.84, 1.3, 1.13], ["O", -1.35, 1.22, -1.81], ["Hf", 2.39, -0.38, 2.2], ["Hf", 0.35, 2.22, -2.61], ["Hf", -2.32, -2.53, -0.45], ["Hf", -0.54, 2.2, 2.63], ["Hf", -2.28, 2.61, -0.42], ["Hf", -2.74, -0.37, 2.16], ["Hf", -1.88, -0.38, -3.06], ["O", 2.06, -1.9, -2.34], ["O", -3.5, -1.0, 0.25]]}}}, "notes": {"on all the methods": ["Charges from +2 to −2 were calculated, in a supercell of 72 atoms whose images lie 9.5 Å apart. There, at one mean-value k-point, away from Γ, VASP relaxed 74 defect structures with PBEsol, and then, with r²SCAN, the best at each charge that the defect held. A relaxation stops, often at its first step in the second functional, once it is predicted to gain under 4 meV more in the first or 8 meV in the second (16 after its first step), and that gain is counted. One that runs out of steps may have up to 50 meV left. The size correction (after Kumagai and Oba) uses a static permittivity of 15 to 20 by axis. Of the structures in PBEsol, 24 began from random distortions, at charges of +2, 0, −1 and −2, and twelve of these came to no usable end. Where PBEsol left other forms near the best there, the lowest few were relaxed in r²SCAN too. Last, two in PBEsol began from the best structure of a nearby charge. That stage found no clearly lower state that is counted.", "An electron that might trap itself beside it wasn't sought.", "This Sn has no valence electron left to give once the defect's charge is 0, so at +2 the further holes are on the host's atoms.", "Only the nearest neighbours are listed, so longer bonds may be left out.", "Every value leaves out spin–orbit coupling, which in r²SCAN hardly changes the host's gap.", "The host was relaxed with its symmetry kept. On a coarser k-mesh that both codes took, VASP's gap with the supercell's PAW files differs from our DFT code's in HSE06 by −0.087 eV (−1.5%), and in DD-RSH-CAM by −0.165 eV (−2.4%). The conduction-band bottom is set by our DFT code's gap, so depths below it from VASP's cells would change by as much against VASP's own.", "DD-RSH-CAM's share of exact exchange comes from the electronic permittivity in r²SCAN, and wasn't made self-consistent. Fitted to the screening in the random-phase approximation on r²SCAN's bands, its inverse range is 1.51 Å⁻¹.", "The search can still miss a lower structure. In 91 settled defects of a random sample, twelve further random starting structures at each charge that they held lowered the least energy at some Fermi level by over 0.1 eV in 11, in r²SCAN's first supercell. The median of those falls was 0.4 eV (17% of the gap), and the largest 1.9 eV. Counting unstable charges too, 27 of 424 states fell by over 0.1 eV. This record's values include no such further random structures.", "To scale any error here, 0.1 eV is 1.8% of this crystal's gap in HSE06. The tests and other runs of ours that the methods' notes cite mostly used earlier builds of the programs."], "on r²SCAN": ["Aligned by the mean electrostatic potential, HSE06's valence-band top lies 0.70 eV below r²SCAN's, and its conduction-band bottom 0.43 eV above r²SCAN's, whose gap is 4.55 eV with the supercell's settings. Unless it is said below, a deep level stays put while those edges move, so its depth changes by that edge's shift.", "With r²SCAN, VASP also relaxed the states that are stable or nearly so in a larger supercell, of 144 atoms whose images lie 12.4 Å apart, and corrected them likewise. That changed their energies by +0.09 eV at +2, +0.02 eV at +1 with the hole trapped, 0.00 eV at 0, −0.03 eV at −1 and −0.10 eV at −2. The results include those changes, while the structures and the relaxation that follows a capture are the first cell's. Any other charge takes the change of the nearest one that was repeated without a trapped carrier. Counting from the valence-band top, the first cell alone gave (+2/+1) unsettled at 0.11 eV; (+1/0) at 0.50 eV; (0/−2) at 4.45 eV. Not all of that is settled.", "The level (0/−2) takes more than one electron at once (negative U), and there the charge −1 lies 0.19 eV higher.", "At a charge of 0, it has 7 O at 2.05 to 2.35 Å, where Hf had 7 O at 2.04 to 2.25 Å. At a charge of +2, it has 7 O at 2.03 to 2.38 Å, where Hf had 7 O at 2.04 to 2.25 Å, and one O atom has moved 0.9 Å off its site, and two O have formed a bond of 1.52 Å. At a charge of −2, it has 7 O at 2.16 to 2.56 Å, where Hf had 7 O at 2.04 to 2.25 Å. At a charge of +1 the defect has the localised hole. 67% of its orbital is on one O, with 8% on another O nearby. The first O's 2 bonds to Hf, of 2.05 to 2.12 Å, lengthen by 0.11 Å, and its bond to Sn, of 2.06 Å, lengthens by 0.07 Å.", "Of that relaxation, 0.32 eV is the correction for the cell's size, mostly for the ions' polarisation beyond it. The motion and its forces are only those within the cell. By the forces that set off that motion, the phonons' mean energy is 65 meV, and so the Huang–Rhys factor is 15. That makes the band 0.59 eV wide at half its height in the cold, and 0.64 eV at 300 K. The two states' parabolas cross 2.7 eV up, which is the classical barrier to capture without light. Any error in HSE06's gap passes into these energies. That isn't among the levels above, since the state at a charge of −1 misses being stable by 0.19 eV where it comes nearest. In that state, with one unpaired electron and 45% of the atoms' spin on one Sn, it has 7 O at 2.09 to 2.47 Å, where Hf had 7 O at 2.04 to 2.25 Å. Stiff modes rule the phonons' mean energy, so the Huang–Rhys factor is a lower bound. The hole is taken from its band's edge, though by this method it first traps itself in this crystal, by 0.40 eV, which would lower the zero-phonon line by as much. In our tests of an earlier version of this method in GaN, emission peaks were 0.15 to 0.9 eV too low, or 4 to 26% of its gap.", "At a charge of +2, some of the holes are in a bond between the host's own O atoms. In r²SCAN the lowest such bond that we found in the perfect crystal, calculated likewise, has its own level (+2/0) 0.30 eV above the valence-band top. The defect's state in r²SCAN lies 0.08 eV higher than it would with such holes in such bonds far away, so they are taken as the host's, and that method counts no charge from +2 up. A hole traps itself beside it by 0.48 eV, and in the perfect crystal by 0.40 eV, so the defect hardly binds it, and the energy and levels at a charge of +1 aren't counted. Whether a charge more positive than 0 is stable isn't known, since that turns on an energy that this method can't give.", "These numbers aren't settled, and are only for information. With the Fermi level at the valence-band top, the formation energy came out at 0.02 eV at a charge of +2 and 0.06 eV at +1. A localised carrier's energy is from an orbital of the distorted cell without it, and moves with its band edge from r²SCAN to HSE06. Counted from the valence-band top, the runs put the level (+2/+1) at 0.04 eV and the level (+1/0) at 0.48 eV.", "O₂ is taken as no richer than at 1000 K and 1 bar, and all else is at 0 K. With the Fermi level less than 1.01 eV below the conduction-band bottom its energy is below zero, so it would form until it had pushed the Fermi level back.", "HSE06 often makes so wide a gap too narrow, by a few tenths of an eV or, in the widest, by over 2 eV, so levels may lie further from one edge or both than is given, and one just inside the true gap may be missed. The edges' error also passes into the formation energies of charged states, and of those with a shallow or localised carrier.", "The chemical potentials rest on energies at 0 K in r²SCAN, by our DFT code, of the elements, the host and any competing phases, each relaxed within its symmetry and searched for lower magnetic states in small cells. Those phases were picked from lists of known and predicted crystals by earlier calculations and learned potentials' estimates, so one may have been missed. Unmeasured cells that seem to be only the host with a little of the guest weren't counted.", "The formation energy depends only on the difference between the two chemical potentials, and other pairs may give the same.", "Between the charges +2 and 0 this Sn's Bader charge changes by only 0.01 e, so the carriers that make that difference probably lie mostly on the host's atoms."], "on HSE06": ["Our DFT code then relaxed the perfect cell and five of the defect's structures in HSE06, on the same lattice. The perfect cell's atoms hardly moved. The valence-band top and the gap of 5.72 eV are HSE06's by our DFT code for the crystal's own cell, whose atoms were relaxed likewise, but on a k-mesh and with its symmetry kept. That widened the gap by 0.04 eV.", "The study in r²SCAN has these doubts. At a charge of +2, some of the holes are in a bond between the host's own O atoms. In r²SCAN the lowest such bond that we found in the perfect crystal, calculated likewise, has its own level (+2/0) 0.30 eV above the valence-band top. The defect's state in r²SCAN lies 0.08 eV higher than it would with such holes in such bonds far away, so they are taken as the host's, and that method counts no charge from +2 up. A hole traps itself beside it by 0.48 eV, and in the perfect crystal by 0.40 eV, so the defect hardly binds it, and the energy and levels at a charge of +1 aren't counted. Whether a charge more positive than 0 is stable isn't known, since that turns on an energy that this method can't give. The hybrid started only from its structures, so a level beside a charge of +1 isn't settled here either.", "At a charge of +2, some of the holes are in a bond between the host's own O atoms. In HSE06 the lowest such bond that we found in the perfect crystal, calculated likewise, has its own level (+2/0) 0.48 eV above the valence-band top. The defect's state in HSE06 lies 0.07 eV higher than it would with such holes in such bonds far away, so they are taken as the host's, and that method counts no charge from +2 up. Whether a charge more positive than 0 is stable isn't known.", "At each structure's end our DFT code searched for a lower electronic state, with the net spin free. The atoms were held in that search, so it can miss a state that is lower only once they have moved. For the states that count it found none more than 0.03 eV lower.", "With r²SCAN, VASP also relaxed the states that are stable or nearly so in a larger supercell, of 144 atoms whose images lie 12.4 Å apart, and corrected them likewise. That changed their energies by +0.09 eV at +2, +0.02 eV at +1, 0.00 eV at 0, −0.03 eV at −1 and −0.10 eV at −2. HSE06 wasn't run in that cell, and its energies at those charges are given the same changes. Any other charge takes the change of the nearest one that was repeated without a trapped carrier. Where its own hole is spread and not trapped, that state takes the change of the one without it.", "As the Fermi level rises through the gap, the defect's charge seems to go from +2 to 0, then −2. (+2/0) isn't settled, and came out 0.45 eV above the valence-band top and 5.28 eV below the conduction-band bottom. It takes more than one electron at once (negative U), and there the charge +1 lies 0.26 eV higher. (0/−2) lies 4.54 eV above the valence-band top and 1.18 eV below the conduction-band bottom. It takes more than one electron at once (negative U), and there the charge −1 lies 0.23 eV higher.", "Counting from the valence-band top, the study from r²SCAN's energies, in HSE06's gap of 5.68 eV on r²SCAN's structure, has (+2/+1) unsettled at 0.03 eV; (+1/0) at 0.49 eV; (0/−2) at 4.40 eV. That study's energy at a charge of +1 isn't plain r²SCAN's, whose self-interaction tends to spread a carrier. The trapped hole's energy is taken from its orbital, as calculated in the same structure without that carrier. Not all of that study's levels are settled.", "At a charge of 0, it has 7 O at 2.03 to 2.34 Å, where Hf had 7 O at 2.04 to 2.24 Å. At a charge of +2, it has 7 O at 2.02 to 2.37 Å, where Hf had 7 O at 2.04 to 2.24 Å, and one O atom has moved 1.0 Å off its site, and two O have formed a bond of 1.46 Å. At a charge of −2, it has 7 O at 2.13 to 2.57 Å, where Hf had 7 O at 2.04 to 2.24 Å.", "The defect's own relaxation in HSE06 gained 0.06 eV at +2, 0.02 eV at +1, 0.03 eV at 0, 0.02 eV at −1 and 0.02 eV at −2. With self-interaction taken out, the study in r²SCAN traps a hole 0.49 eV from the valence-band top, at a charge of +1. Methods can differ by half an eV or more on such a carrier, even on one structure.", "The following capture's numbers are only for information, and aren't settled, since one of its two states isn't counted as stable. At a charge of −2 the defect can capture a hole from the valence-band top, which frees 4.31 eV. The atoms then move, by 1.8 amu^½ Å in mass-weighted distance, and give 1.15 eV to phonons, so the emission peaks at 3.17 eV. Of that relaxation, 0.32 eV is the correction for the cell's size, mostly for the ions' polarisation beyond it. The motion and its forces are only those within the cell. By the forces that set off that motion, the phonons' mean energy is 67 meV, and so the Huang–Rhys factor is 17. That makes the band 0.65 eV wide at half its height in the cold, and 0.70 eV at 300 K. The two states' parabolas cross 2.2 eV up, which is the classical barrier to capture without light. Any error in HSE06's gap passes into these energies. This capture is at the level (−1/−2), 4.31 eV above the valence-band top and 1.41 eV below the conduction-band bottom. That isn't among the levels above, since the state at a charge of −1 misses being stable by 0.23 eV where it comes nearest. In that state, with one unpaired electron and 40% of the atoms' spin on one Sn, it has 7 O at 2.07 to 2.48 Å, where Hf had 7 O at 2.04 to 2.24 Å.", "HSE06 often makes so wide a gap too narrow, by a few tenths of an eV or, in the widest, by over 2 eV, so levels may lie further from one edge or both than is given, and one just inside the true gap may be missed."], "on DD-RSH-CAM": ["Our DFT code then relaxed the perfect cell and five of the defect's structures in DD-RSH-CAM, on the same lattice. The perfect cell's atoms moved by up to 0.02 Å, which gained 0.04 eV, and the defect's structures were given the same moves beforehand. The valence-band top and the gap of 6.84 eV are DD-RSH-CAM's by our DFT code for the crystal's own cell, whose atoms were relaxed likewise, but on a k-mesh and with its symmetry kept. That widened the gap by 0.09 eV. DD-RSH-CAM's share of exact exchange falls from 100% at short range to 22% at long range, which is the inverse of the crystal's electronic permittivity, and is half way between at 0.3 Å. Where a band edge is made of d levels whose shell isn't full, DD-RSH-CAM's gap can be far too wide: by 1 to 3 eV in the monoxides from MnO to NiO (Liu et al., 2020, J. Phys.: Condens. Matter 32, 015502). In our tests it is 0.7 eV too wide in TiO₂, whose shell is empty, and in LiCoO₂, whose cobalt has no moment, it is 6.5 eV where HSE06 gives 4.2.", "The study in r²SCAN has these doubts. At a charge of +2, some of the holes are in a bond between the host's own O atoms. In r²SCAN the lowest such bond that we found in the perfect crystal, calculated likewise, has its own level (+2/0) 0.30 eV above the valence-band top. The defect's state in r²SCAN lies 0.08 eV higher than it would with such holes in such bonds far away, so they are taken as the host's, and that method counts no charge from +2 up. A hole traps itself beside it by 0.48 eV, and in the perfect crystal by 0.40 eV, so the defect hardly binds it, and the energy and levels at a charge of +1 aren't counted. Whether a charge more positive than 0 is stable isn't known, since that turns on an energy that this method can't give. The hybrid started only from its structures, so a level beside a charge of +1 isn't settled here either.", "At a charge of +2, some of the holes are in a bond between the host's own O atoms. In DD-RSH-CAM the lowest such bond that we found in the perfect crystal, calculated likewise, has its own level (+2/0) 1.22 eV above the valence-band top. The defect's state in DD-RSH-CAM lies 0.06 eV higher than it would with such holes in such bonds far away, so they are taken as the host's, and that method counts no charge from +2 up. Whether a charge more positive than 0 is stable isn't known.", "At each structure's end our DFT code searched for a lower electronic state, with the net spin free. The atoms were held in that search, so it can miss a state that is lower only once they have moved. For the states that count it found none more than 0.03 eV lower.", "With r²SCAN, VASP also relaxed the states that are stable or nearly so in a larger supercell, of 144 atoms whose images lie 12.4 Å apart, and corrected them likewise. That changed their energies by +0.09 eV at +2, +0.02 eV at +1, 0.00 eV at 0, −0.03 eV at −1 and −0.10 eV at −2. DD-RSH-CAM wasn't run in that cell, and its energies at those charges are given the same changes. Any other charge takes the change of the nearest one that was repeated without a trapped carrier. Where its own hole is spread and not trapped, that state takes the change of the one without it.", "As the Fermi level rises through the gap, the defect's charge seems to go from +2 to 0, then −2. (+2/0) isn't settled, and came out 1.19 eV above the valence-band top and 5.66 eV below the conduction-band bottom. It takes more than one electron at once (negative U), and there the charge +1 lies 0.12 eV higher. (0/−2) lies 5.30 eV above the valence-band top and 1.54 eV below the conduction-band bottom. It takes more than one electron at once (negative U), and there the charge −1 lies 0.26 eV higher.", "Counting from the valence-band top, the study from r²SCAN's energies, in HSE06's gap of 5.7 eV, has (+2/+1) unsettled at 0.03 eV; (+1/0) at 0.49 eV; (0/−2) at 4.40 eV. That puts (+1/0) 5.20 eV and (0/−2) 1.28 eV below HSE06's conduction-band bottom. That study's energy at a charge of +1 isn't plain r²SCAN's, whose self-interaction tends to spread a carrier. The trapped hole's energy is taken from its orbital, as calculated in the same structure without that carrier. Not all of that study's levels are settled.", "At a charge of 0, it has 7 O at 2.02 to 2.34 Å, where Hf had 7 O at 2.04 to 2.25 Å. At a charge of +2, it has 7 O at 2.01 to 2.37 Å, where Hf had 7 O at 2.04 to 2.25 Å, and one O atom has moved 1.0 Å off its site, and two O have formed a bond of 1.45 Å. At a charge of −2, it has 5 O at 2.10 to 2.56 Å, where Hf had 7 O at 2.04 to 2.25 Å (of which 2 O are now 2.57 to 2.61 Å away).", "The defect's own relaxation in DD-RSH-CAM gained 0.10 eV at +2, 0.07 eV at +1, 0.05 eV at 0, 0.03 eV at −1 and 0.05 eV at −2. With self-interaction taken out, the study in r²SCAN traps a hole 0.49 eV from the valence-band top, at a charge of +1. Methods can differ by half an eV or more on such a carrier, even on one structure.", "The following capture's numbers are only for information, and aren't settled, since one of its two states isn't counted as stable. At a charge of −2 the defect can capture a hole from the valence-band top, which frees 5.04 eV. The atoms then move, by 2.0 amu^½ Å in mass-weighted distance, and give 1.19 eV to phonons, so the emission peaks at 3.85 eV. Of that relaxation, 0.33 eV is the correction for the cell's size, mostly for the ions' polarisation beyond it. The motion and its forces are only those within the cell. By the forces that set off that motion, the phonons' mean energy is 66 meV, and so the Huang–Rhys factor is 18. That makes the band 0.66 eV wide at half its height in the cold, and 0.71 eV at 300 K. The two states' parabolas cross 3.1 eV up, which is the classical barrier to capture without light. Any error in DD-RSH-CAM's gap passes into these energies. This capture is at the level (−1/−2), 5.04 eV above the valence-band top and 1.80 eV below the conduction-band bottom. That isn't among the levels above, since the state at a charge of −1 misses being stable by 0.26 eV where it comes nearest. In that state, with one unpaired electron and 41% of the atoms' spin on one Sn, it has 6 O at 2.05 to 2.36 Å, where Hf had 7 O at 2.04 to 2.25 Å (of which 1 O is now 2.51 Å away)."]}, "run_times": ["HSE06 single point, with a search for lower states, in our DFT code (72 atoms): 380 s on 8 vCPUs (AMD EPYC).", "HSE06 relaxation, with a search for lower states, in our DFT code (72 atoms): 234 s on 8 vCPUs (AMD EPYC).", "HSE06 band edges of the host in our DFT code (12 atoms): 18 s on 16 vCPUs (AMD EPYC).", "HSE06 relaxation of the host's own cell in our DFT code (12 atoms): 77 s on 8 vCPUs (AMD EPYC).", "HSE06 band edges of the host in our DFT code (12 atoms): 34 s on 8 vCPUs (AMD EPYC).", "HSE06 relaxation, with a search for lower states, in our DFT code, 4 runs (72 atoms): 22 to 30 s each on one H100.", "HSE06 relaxation, with a search for lower states, in our DFT code (72 atoms): 26 s on one H200.", "DD-RSH-CAM single point, with a search for lower states, in our DFT code (72 atoms): 658 s on 8 vCPUs (AMD EPYC).", "DD-RSH-CAM relaxation, with a search for lower states, in our DFT code (72 atoms): 457 s on 8 vCPUs (AMD EPYC).", "DD-RSH-CAM band edges of the host in our DFT code (12 atoms): 44 s on 16 vCPUs (AMD EPYC).", "DD-RSH-CAM relaxation of the host's own cell in our DFT code (12 atoms): 110 s on 8 vCPUs (AMD EPYC).", "DD-RSH-CAM band edges of the host in our DFT code (12 atoms): 155 s on 8 vCPUs (Intel Xeon).", "DD-RSH-CAM relaxation, with a search for lower states, in our DFT code, 2 runs (72 atoms): 45 to 48 s each on one H200.", "DD-RSH-CAM relaxation, with a search for lower states, in our DFT code, 3 runs (72 atoms): 31 to 54 s each on one H100.", "HSE06 single point, with a search for lower states, in our DFT code (72 atoms): 23 s on one H100.", "DD-RSH-CAM single point, with a search for lower states, in our DFT code (72 atoms): 40 s on one H200.", "HSE06 single point of a reference in our DFT code, 2 runs (2 atoms): 22 to 61 s each on 8 vCPUs (AMD EPYC).", "r²SCAN single point, with a search for lower states, in our DFT code, 5 runs (72 atoms): 43 to 78 s each on 8 vCPUs (AMD EPYC).", "r²SCAN single point of a reference in our DFT code, 2 runs (2 atoms): 3 to 7 s each on 8 vCPUs (AMD EPYC).", "G₀W₀ of the host in our DFT code (12 atoms): 7 s on 32 vCPUs (AMD EPYC).", "G₀W₀ of a doped supercell in our DFT code, 2 runs (72 atoms): 75 to 225 s each on 16 vCPUs (AMD EPYC)."]}